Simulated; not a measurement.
{"formula": "InGa3N4", "space_group": "P-43m", "property": "point defect", "of": {"defect": "In on Ga's site"}, "method": {"name": "r²SCAN supercell at one k-point, searched from several starting structures in PBEsol, corrected for its size, and set against HSE06's band edges", "program": "VASP 6.6.1, with our DFT code for the band edges and the permittivity, and pydefect 0.10.1 for the correction", "known_error": "This sort of defect wasn't checked systematically, but donors' levels deeper than 0.1 eV were 0.4 eV from measured ones on average, and anion vacancies' 0.6 eV; formation energies were 0.5 eV off for Schottky and Frenkel pairs, nearly all in halides, and a like calculation of neutral oxygen vacancies was 0.8 eV off."}, "notes": ["An electron that might trap itself beside it wasn't sought. Only the nearest neighbours are listed, so longer bonds may be left out.", "The remaining notes are on the crystal's structure and ground state.", "The gap in r²SCAN is typically 20 to 30% too narrow, by our tests."], "caution": "Some of these results are doubtful; see the notes after them.", "values": {"host_band_gap_eV": 2.14, "stable_charges": [0], "transition_levels": [], "formation_energy_with_fermi_level_at_valence_band_top_eV": {"0": 0.16}, "formation_energy_with_fermi_level_in_mid_gap_eV": 0.16, "growth_for_these_energies": {"chemical_potentials_from_elements_at_0_K_eV": {"In": 0.0, "Ga": -1.11}, "in_equilibrium_with": ["the phases into which the crystal would decompose, in its place", "elemental In", "solid GaN from the Materials Project", "solid InN from the Materials Project"]}}, "structure": {"cell": {"a": 4.623}, "sites": [["In", "1a", 0, 0, 0], ["Ga", "3c", 0, 0.5, 0.5], ["N", "4e", 0.2645, 0.2645, 0.2645]], "relaxed_in": "r²SCAN", "starting_structure": "a calculated one from the Alexandria database"}, "ground_state": {"method": "r²SCAN", "program": "our DFT code", "energy_above_hull_meV_per_atom": 55, "magnetic_order": "none"}, "notes_on_the_results": {"notes": ["Charges from +2 to −2 were calculated, in a supercell of 72 atoms whose images lie 10.3 Å apart. There, at one mean-value k-point, away from Γ, VASP relaxed 14 defect structures with PBEsol, and then, with r²SCAN, the best at each charge that the defect held. A relaxation stops, often at its first step in the second functional, once it is predicted to gain under 4 meV more in the first or 8 meV in the second, and that gain is counted. One that runs out of steps may have up to 50 meV left. The size correction (after Kumagai and Oba) uses a static permittivity of 11.0.", "Aligned by the mean electrostatic potential, HSE06's valence-band top lies 0.53 eV below r²SCAN's, and its conduction-band bottom 0.24 eV above r²SCAN's, whose gap is 1.37 eV with the supercell's settings. Unless it is said below, a deep level stays put while those edges move, so its depth changes by that edge's shift.", "The defect is neutral at every Fermi level, with no level in the gap.", "At a charge of 0, it has 4 N at 2.14 Å, where Ga had 4 N at 1.97 Å.", "By these energies the crystal can't form from N₂ at 1000 K and 1 bar (−1.03 eV for N), so, of the growths that its competing phases allow, the one that needs the least of that gas is taken, whether or not it is the best. These energies put the crystal 55 meV per atom above its competing phases of other formulas, so it is taken as level with them, which narrows the chemical potentials' range or fixes them.", "No growth is in equilibrium with so unstable a crystal. Its own atoms' chemical potentials are on average 0.05 eV higher than those that are used, and one element's may be many times that, which would shift the formation energies, but not the levels."]}, "run_times": {"this_property": ["Our DFT code, r²SCAN single point (8 atoms, 5×5×5 k-mesh): 5 s on 4 vCPUs (Intel Xeon Platinum 8375C).", "Our DFT code, HSE06 single point (8 atoms, 128 k-points): 11 s on 16 vCPUs (AMD EPYC).", "Our DFT code, r²SCAN single point with band energies (8 atoms, 256 k-points, bands at 4 k-points): 3 s on 4 vCPUs (Intel Xeon 6975P-C).", "Our DFT code, r²SCAN DFPT Γ-point phonons, permittivity and Born charges with their ground state (8 atoms, 256 k-points, further k-points of its own for the field's response): 55 s on 4 vCPUs (Intel Xeon 6975P-C).", "pydefect, finite-size charge corrections, 12 runs: 2 to 3 s each on 4 vCPUs (AMD EPYC), summing to 25 s.", "Its runs, timed or not, include those on the perfect crystal, and any on an element, but not those behind its hull of competing phases."]}}